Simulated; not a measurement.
{"formula": "ZnCrSnS4", "space_group": "Imma", "property": "plasma frequency and Fermi velocity", "method": {"name": "r²SCAN", "program": "The DFT code and BoltzTraP2 26.3.1", "known_error": "In our tests on 28 metals, its plasma frequencies missed the measured ones by 13% in the median and were mostly too high, most of all in the magnets Fe and FeSn, at 1.7 and 2.6 times the measured."}, "notes": ["BoltzTraP2 interpolated the bands from 125 irreducible k-points. The sums over the Fermi surface are at 300 K, without spin–orbit coupling. The plasma frequency is Drude's, unscreened. All electrons are taken to have one mean free path λ, which isn't calculated. Correlations that make electrons heavier are left out.", "These are the figures of the magnetic order that is given, and can change much with that order.", "The remaining notes are on the crystal's structure and ground state.", "Without a U, r²SCAN can turn an insulating sulfide or selenide with moments into a metal, as r²SCAN did GaV₄S₈ in our tests, though most such metals had no gap in HSE06 either.", "r²SCAN can give a metal moments that are too large, or that the real one lacks, and can choose the wrong order."], "values": {"plasma_frequency_eV": 2.45, "rms_fermi_velocity_1e5_m_per_s": 3.38, "resistivity_times_mean_free_path_1e-16_ohm_m2": 30.9, "lowest_plasma_frequency_eV": 2.24, "highest_plasma_frequency_eV": 2.82, "resistivity_times_mean_free_path_along_best_axis_1e-16_ohm_m2": 27.3, "resistivity_times_mean_free_path_along_worst_axis_1e-16_ohm_m2": 34.3, "spin_polarisation_of_current_percent": 11}, "structure": {"cell": {"a": 7.296, "b": 7.351, "c": 10.427}, "sites": [["Zn", "4e", 0, 0.25, 0.628], ["Cr", "4c", 0.25, 0.25, 0.25], ["Sn", "4a", 0, 0, 0], ["S", "8h", 0, 0.0238, 0.2505], ["S", "8i", 0.2459, 0.25, 0.4812]], "relaxed_in": "r²SCAN", "starting_structure": "a calculated one from the Alexandria database"}, "ground_state": {"method": "r²SCAN", "program": "dft", "energy_above_hull_meV_per_atom": 99, "magnetic_order": "ferromagnetic"}, "notes_on_the_results": {"notes": ["The plasma frequency is 2.82 eV along c, 2.26 along b and 2.24 along a, with a root mean square of 2.45.", "The resistivity times λ is 27.3 × 10⁻¹⁶ Ω m² along c, 32.0 along b and 34.3 along a, with a harmonic mean of 30.9.", "The mean plasma frequency is 1.83 eV for the majority spin and 1.63 eV for the minority spin, which add in squares. In these sums the two spins have 0.26 and 0.15 states per eV and atom, with root-mean-square velocities of 3.16 and 3.73 × 10⁵ m/s. With one relaxation time, the current's spin polarisation is 11%, in favour of the majority spin."]}, "run_times": {"this_property": ["r²SCAN single point with band energies, 3 runs (14 atoms, 384 k-points, spin-polarised): from 21 s (bands at 58 k-points) to 43 s (bands at 320 k-points) on 16 vCPUs (AMD EPYC), summing to 96 s.", "BoltzTraP2, band interpolation and Boltzmann transport, 2 runs (14 atoms, 7 bands): 4 s (58 irreducible k-points) and 4 s (125 irreducible k-points) on 4 vCPUs (AMD EPYC).", "Together these used 26 vCPU-minutes."]}}